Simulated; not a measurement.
{"formula": "CsK2(O2)3", "space_group": "P6/mmm", "property": "magnetic ground state among collinear orders", "method": {"name": "r²SCAN", "program": "dft", "known_error": "On insulators without a U in our tests, it told rightly whether a magnet has a net moment or is an antiferromagnet in 124 of 135, missed measured ordered moments by 0.4 μB on average, and gave an order to 9 of 22 that really have none. Its competing phases and elements may have used any of our builds. Put on one zero, their energies agreed within 0.13 meV per atom in nine of ten, but about one magnetic run in fifty ended in another state."}, "notes": ["The moments are spins alone, and a site's is that within a sphere whose radius is about 0.4 of its atom's shortest bond.", "Where the moments lie on non-metals, the gap in r²SCAN can be far narrower than a hybrid functional's."], "caution": "Some of these results are doubtful; see the notes after them.", "values": {"magnetic_order": "antiferromagnetic", "kind_of_order_is_decided_in_this_method": true, "net_moment_μB_per_formula_unit": 0.0, "site_moments_μB": {"O": [0.31, -0.31]}, "list_of_orders": [{"order": "the ground state's order (spins opposed in 2/3 of the O–O pairs at 2.93 Å, 2/3 at 3.78 Å, all at 3.83 Å and 2/3 at 5.08 Å)", "energy_meV_per_magnetic_atom": -27}, {"order": "spins opposed in 2/3 of the O–O pairs at 2.93 Å, 2/3 at 3.78 Å, all at 3.83 Å and 1/3 at 5.08 Å", "energy_meV_per_magnetic_atom": -20}, {"order": "spins opposed in 2/3 of the O–O pairs at 2.93 Å, 2/3 at 3.78 Å, none at 3.83 Å and 1/3 at 5.08 Å", "energy_meV_per_magnetic_atom": -19.3}, {"order": "spins opposed in none of the O–O pairs at 2.93 Å, none at 3.78 Å, all at 3.83 Å and none at 5.08 Å", "energy_meV_per_magnetic_atom": -9.5}, {"order": "parallel spins", "energy_meV_per_magnetic_atom": 0}]}, "structure": {"cell": {"a": 7.195, "c": 3.828}, "sites": [["Cs", "1a", 0, 0, 0], ["K", "2d", "1/3", "2/3", 0.5], ["O", "6j", 0.4075, 0, 0]], "relaxed_in": "r²SCAN", "starting_structure": "a calculated one from the Alexandria database"}, "ground_state": {"method": "r²SCAN", "program": "dft", "energy_above_hull_meV_per_atom": 49}, "notes_on_the_results": {"notes": ["By their coarse meshes of k-points, the list's energies can be several meV off.", "Spins are parallel out to 1.33 Å, and opposed in 2/3 of the O–O pairs at 2.93 Å and in 2/3 at 3.78 Å.", "This is the lowest state found from 14 collinear starts. The list's distances and energies, per O, are from rougher runs with fewer k-points, on one structure close to the final one. With the two compared states relaxed and with the full k-points, this state lies 16.8 meV per O below parallel spins. The list leaves out further states, from +3.9 up.", "By our own fit to the orders' energies, the couplings compete. So a non-collinear order, which this search leaves out, may be lower on the undistorted crystal, although this order's distortion can make up for that.", "In its magnetic order, a distortion strains the crystal by up to 0.3% and shifts atoms by up to 0.03 Å, which is averaged out in the structure that is given."]}}